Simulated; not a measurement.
{"formula": "MnF2", "space_group": "P4_2/mnm", "property": "the band gap as a Kohn–Sham gap plus an explicit derivative discontinuity", "method": {"name": "the GLLB-SC potential, starting from the crystal as relaxed in r²SCAN+U (U = 1.7 eV on Mn)", "program": "GPAW 26.7.0", "run_in": "GLLB-SC", "in_general": "Kuisma and colleagues' potential (2010) models exact exchange, and jumps when an electron is added. It runs self-consistently on the ground state's structure, in any antiferromagnetic order, without spin–orbit coupling. Against measured gaps (Tran and Blaha's list, 2017), at measured cells, ours err by 0.35 eV without bias for 29 common s–p semiconductors. They average 0.8 eV too high for 19 wide-gap insulators, and 0.9 too low for four copper(I) compounds. GPAW gives the levels and the discontinuity, and our own scripts find the band edges. Any check in JDFTx uses pseudopotentials from an atomic solver of our own, since it can't read GPAW's files.", "caveats": ["GLLB-SC is erratic for antiferromagnets. In our tests Fe₂O₃'s gap lay 2.8 eV over the measured one, and those of MnO, Cr₂O₃, CoO and NiO 0.3 to 1.3 under."]}, "notes": ["GLLB-SC is erratic for antiferromagnets. In our tests Fe₂O₃'s gap lay 2.8 eV over the measured one, and those of MnO, Cr₂O₃, CoO and NiO 0.3 to 1.3 under. Where a second program found a gap too, that differed from GPAW's by up to 0.9 eV."], "values": {"band_gap_in_GLLB-SC_in_eV": 6.76, "excess_of_the_least_direct_gap_over_the_band_gap_in_GLLB-SC_in_eV": 0.02}, "structure": {"cell": {"a": 4.887, "c": 3.319}, "sites": [["Mn", "2a", 0, 0, 0], ["F", "4f", 0.3051, 0.3051, 0]], "relaxed_in": "r²SCAN+U (U = 1.7 eV on Mn)", "starting_structure": "a measured one from the Crystallography Open Database"}, "notes_on_the_results": {"notes": ["Band gap in GLLB-SC, by GPAW, on the structure and in the magnetic order that r²SCAN+U gave: 6.76 eV, indirect, from X to Γ. The least direct gap is 6.78 eV, at Γ.", "The Kohn–Sham levels lie 4.87 eV apart, and the derivative discontinuity raises the empty ones by 1.89 eV.", "Band gap in r²SCAN+U itself, by our DFT code in the ground state: 3.65 eV, indirect, from X to Γ.", "Moments within atomic spheres in GLLB-SC: Mn 4.70 μB (r²SCAN+U has 4.26)."]}, "run_times": {"this_calculation": ["GPAW, GLLB-SC ground state and band-edge search (6 atoms, 175 k-points, spin-polarised): 62 s on 16 vCPUs (Intel Xeon)."]}}